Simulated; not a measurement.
{"formula": "C10H10N2O2S", "space_group": "Cc", "property": "relaxed structure and formation energy", "method": {"name": "r²SCAN+rVV10", "program": "dft", "known_error": "On molecular and organic crystals with hydrogen in our tests, none with a Hubbard U, it put 14 formation energies 0.1 eV per atom below their measured enthalpies, and made volumes 5% too small, on average. Its competing phases and elements may have used any of our builds. Put on one zero, their energies agreed within 0.13 meV per atom in nine of ten, but about one magnetic run in fifty ended in another state."}, "notes": ["The hull is built from a list of measured and predicted phases of these elements, in the same method. Most of those were relaxed by a learned potential and then loosely by DFT, which in a few left the potential's cell as it was.", "The formation energy leaves out zero-point energy, which matters with so much hydrogen, and in our tests those of compounds rich in N–H bonds lay 0.06 to 0.19 eV per atom below their measured enthalpies.", "The cohesive energy is relative to free atoms, and not to free molecules.", "An organic compound can lie far above the hull and still keep, since its bonds change only over high barriers.", "The groups are judged by their atoms' distances, and leave out bonds to metals.", "A label such as C1 counts that element's sites, in the structure's order.", "The formation energy is relative to graphite, H₂ molecules, O₂ molecules, N₂ molecules and orthorhombic S₈.", "Our list of phases has no other structure of this formula, so none was compared.", "In a crystal of molecules, the gap in r²SCAN+rVV10 was typically 35 to 45% narrower than by G₀W₀ in our tests."], "caution": "Some of these results are doubtful; see the notes after them.", "structure": {"cell": {"a": 8.557, "b": 13.447, "c": 9.479, "beta": 114.01}, "sites": [["C", "4a", 0, 0.0012, 0], ["C", "4a", 0.0404, 0.2585, 0.7913], ["C", "4a", 0.0523, 0.3236, 0.1744], ["C", "4a", 0.0638, 0.2849, 0.3157], ["C", "4a", 0.1583, 0.4002, 0.1682], ["C", "4a", 0.1841, 0.3197, 0.4556], ["C", "4a", 0.2799, 0.4336, 0.3085], ["C", "4a", 0.3069, 0.0063, 0.2452], ["C", "4a", 0.2963, 0.3935, 0.4513], ["C", "4a", 0.3722, 0.0977, 0.1931], ["H", "4a", -0.0234, 0.2263, 0.3154], ["H", "4a", 0.0759, 0.2136, 0.895], ["H", "4a", 0.1552, 0.2798, 0.7756], ["H", "4a", 0.1478, 0.4306, 0.0589], ["H", "4a", 0.1921, 0.2892, 0.564], ["H", "4a", 0.2397, 0.0276, 0.3166], ["H", "4a", 0.4152, 0.0393, 0.819], ["H", "4a", 0.4422, 0.4639, 0.7609], ["H", "4a", 0.4531, 0.2812, 0.1898], ["H", "4a", 0.4578, 0.2058, 0.5675], ["O", "4a", 0.3521, 0.1179, 0.0628], ["O", "4a", 0.4592, 0.1537, 0.3171], ["N", "4a", 0.4108, 0.5016, 0.3439], ["N", "4a", 0.4351, 0.4364, 0.5698], ["S", "4a", 0.1795, 0.0737, 0.5888]], "relaxed_in": "r²SCAN+rVV10", "before_relaxation": {"source": "a measured one from the Crystallography Open Database", "space_group": "Cc", "cell": {"a": 9.337, "b": 13.418, "c": 9.667, "beta": 116.04}, "sites": [["C", "4a", 0, 0.0021, 0], ["C", "4a", 0.0353, 0.2658, 0.776], ["C", "4a", 0.0617, 0.3343, 0.1813], ["C", "4a", 0.0785, 0.2973, 0.3222], ["C", "4a", 0.1642, 0.4036, 0.1724], ["C", "4a", 0.198, 0.3296, 0.4585], ["C", "4a", 0.2871, 0.4353, 0.3113], ["C", "4a", 0.2968, 0.0109, 0.2383], ["C", "4a", 0.304, 0.3982, 0.4527], ["C", "4a", 0.3617, 0.0958, 0.1855], ["H", "4a", 0.0134, 0.2476, 0.3224], ["H", "4a", 0.0938, 0.2307, 0.869], ["H", "4a", 0.11, 0.2899, 0.7427], ["H", "4a", 0.154, 0.4275, 0.0763], ["H", "4a", 0.2101, 0.306, 0.5557], ["H", "4a", 0.2356, 0.0398, 0.2894], ["H", "4a", 0.3785, 0.0295, 0.8099], ["H", "4a", 0.4366, 0.472, 0.7796], ["H", "4a", 0.4611, 0.2761, 0.2016], ["H", "4a", 0.4806, 0.1908, 0.5887], ["O", "4a", 0.3303, 0.117, 0.0556], ["O", "4a", 0.461, 0.1474, 0.3059], ["N", "4a", 0.4132, 0.4989, 0.3445], ["N", "4a", 0.4393, 0.441, 0.5706], ["S", "4a", 0.1722, 0.0715, 0.5859]]}}, "values": {"formation_energy_eV_per_atom": -0.181, "energy_above_hull_meV_per_atom": 210, "cohesive_energy_eV_per_atom": 4.93, "band_gap_eV": 3.55, "gap_is_direct": true, "least_direct_gap_eV": 3.55, "density_g_per_cm3": 1.48, "volume_Å3_per_atom": 9.96, "magnetic_order": "none", "covalent_groups_of_non_metals_per_formula_unit": {"C10H10N2O2S": 1}, "dimensions_of_bonding": 0, "is_polar": true, "nearest_neighbours_Å": {"H–N": 1.04, "C–H": 1.08, "C–O": 1.21, "C–N": 1.32, "C–S": 1.74}, "neighbours": {"C1": "2 N at 1.32 and 1.36 Å (113° apart) and 1 S at 1.74 Å", "C2": "3 H at 1.09 Å and 1 O at 1.44 Å", "C3, C4, C5 and C6": "1 H at 1.08 Å and 2 C at 1.39 to 1.40 Å (C–C–C 117 to 122°)", "C7 and C9": "1 N at 1.38 to 1.39 Å and 2 C at 1.39 to 1.41 Å", "C8": "2 H at 1.09 Å (106° apart), 1 C at 1.51 Å and 1 S at 1.80 Å (C–C–S 113°)", "C10": "2 O at 1.21 and 1.34 Å (125° apart) and 1 C at 1.51 Å", "H1, H2, H3, H4, H5, H6, H7, H9 and H10": "1 C at 1.08 to 1.09 Å", "H8": "1 N at 1.04 Å, facing 1 N at 1.83 Å (N–H···N 158°)", "O1": "1 C at 1.21 Å", "O2": "2 C at 1.34 and 1.44 Å (116° apart)", "N1": "1 H at 1.04 Å and 2 C at 1.36 and 1.38 Å (C–N–C 107°)", "N2": "2 C at 1.32 and 1.39 Å (105° apart)", "S": "2 C at 1.74 and 1.80 Å (100° apart)"}, "lowest_mixture_of_other_formulas": [{"formula": "C", "share_of_atoms": 0.387}, {"formula": "(NH4)2S", "space_group": "Fm-3m", "share_of_atoms": 0.257, "formation_energy_eV_per_atom": -0.377, "structure_is_from": "OQMD"}, {"formula": "(NH4)2CO3·H2O", "space_group": "Pnma", "share_of_atoms": 0.227, "formation_energy_eV_per_atom": -0.855, "structure_is_from": "OQMD"}, {"formula": "H2O", "space_group": "R-3", "share_of_atoms": 0.08, "formation_energy_eV_per_atom": -1.067, "structure_is_from": "the Materials Project"}, {"formula": "(NH4)2S5", "space_group": "P2_1/c", "share_of_atoms": 0.05, "formation_energy_eV_per_atom": -0.3, "structure_is_from": "the Materials Project"}], "energy_above_that_mixture_meV_per_atom": 210}, "measured": ["Measured at 295 K: a = 9.337 Å, b = 13.418 Å, c = 9.667 Å and β = 116.04° (Acta Crystallographica E, 2007; COD 2215398). The relaxed volume is 8.4% smaller. In the measured cell, the relaxed fractional coordinates put every atom but H within 0.21 Å of its measured place, and every H within 0.43 Å. A measured place of H is often rough, above all where it was found with X-rays, which hardly see H and put it too near the atom that it is bonded to. One C atom's nearest C in the measured crystal lies at 1.48 Å, and in the relaxed one those two lie 1.51 Å apart. Either the calculation or the measurement may be at fault, since published coordinates are often much less sure than the cell."], "notes_on_the_results": {"notes": ["DFT reaches this structure both by itself and after a learned potential has taken the relaxation's first steps. No distortion of lower symmetry was looked for, except any that an order of spins or orbitals brings, so the crystal may be unstable against one.", "Its volume ends 8% smaller and its cell's a ends 8% shorter than in the measured structure from which it began. The calculation leaves out thermal and zero-point expansion.", "The strongest bonds, judged by their lengths, form separate C₁₀H₁₀O₂N₂S groups, and the shortest contact between those is H–N at 1.83 Å. Between atoms other than H it is N–N at 2.82 Å.", "No moments survive from a start with parallel spins.", "The band gap is direct, at Γ."]}, "run_times": {"relaxation_and_ground_state": ["The learned potential PET-MAD, first guess at the structure, which DFT may not use (50 atoms): 29 s on 4 vCPUs (Intel Xeon).", "r²SCAN+rVV10 single point, 2 runs (50 atoms, 3×3×3 k-mesh, spin-polarised): 19 s each on 16 vCPUs (AMD EPYC).", "r²SCAN+rVV10 relaxation, 5 runs (50 atoms): from 12 s (3×3×3 k-mesh, 2 steps) to 54 s (84 k-points, 2 steps) on 16 vCPUs, summing to 3.3 min.", "r²SCAN+rVV10 single point with band energies, 2 runs (50 atoms, 3×3×3 k-mesh): 10 s (bands at 5 k-points) and 35 s (bands at 64 k-points) on 16 vCPUs (AMD EPYC).", "Together these used 77 vCPU-minutes."]}}